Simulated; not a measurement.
{"formula": "C21H12Cl2N2O3", "space_group": "P-1", "property": "relaxed structure and formation energy", "method": {"name": "r²SCAN+rVV10", "program": "dft", "known_error": "On molecular and organic crystals with hydrogen in our tests, none with a Hubbard U, it put 14 formation energies 0.1 eV per atom below their measured enthalpies, and made volumes 5% too small, on average. Its competing phases and elements may have used any of our builds. Put on one zero, their energies agreed within 0.13 meV per atom in nine of ten, but about one magnetic run in fifty ended in another state."}, "notes": ["The hull is built from a list of measured and predicted phases of these elements, in the same method. Most of those were relaxed by a learned potential and then loosely by DFT, which in a few left the potential's cell as it was.", "The formation energy leaves out zero-point energy, which matters with so much hydrogen.", "The cohesive energy is relative to free atoms, and not to free molecules.", "An organic compound can lie far above the hull and still keep, since its bonds change only over high barriers.", "The groups are judged by their atoms' distances, and leave out bonds to metals.", "A label such as C1 counts that element's sites, in the structure's order.", "The formation energy is relative to graphite, H₂ molecules, O₂ molecules, N₂ molecules and Cl₂ molecules.", "Our list of phases has no other structure of this formula, so none was compared.", "In a crystal of molecules, the gap in r²SCAN+rVV10 was typically 35 to 45% narrower than by G₀W₀ in our tests."], "structure": {"cell": {"a": 7.217, "b": 8.774, "c": 14.608, "alpha": 74.91, "beta": 78.2, "gamma": 70.55}, "sites": [["C", "2i", -0.0069, 0.0926, 0.3025], ["C", "2i", 0.0136, 0.5755, 0.7531], ["C", "2i", 0.0749, 0.3155, 0.1827], ["C", "2i", 0.0904, 0.8031, 0.6329], ["C", "2i", 0.0781, 0.149, 0.212], ["C", "2i", 0.0933, 0.6397, 0.6608], ["C", "2i", 0.1746, 0.3788, 0.0898], ["C", "2i", 0.1966, 0.1706, 0.9895], ["C", "2i", 0.2679, 0.2741, 0.0198], ["C", "2i", 0.3085, 0.0065, 0.8652], ["C", "2i", 0.35, 0.2976, 0.3954], ["C", "2i", 0.3839, 0.0048, 0.4159], ["C", "2i", 0.38, 0.4421, 0.3408], ["C", "2i", 0.4269, -0.0041, 0.7713], ["C", "2i", 0.4174, 0.152, 0.3587], ["C", "2i", 0.4533, 0.695, 0.7909], ["C", "2i", 0.4442, 0.8621, 0.3819], ["C", "2i", 0.4518, 0.2711, 0.9609], ["C", "2i", 0.4637, 0.1372, 0.7123], ["C", "2i", 0.4828, 0.846, 0.7366], ["C", "2i", 0.4795, 0.4444, 0.2473], ["H", "2i", 0.0622, 0.595, 0.1586], ["H", "2i", 0.061, 0.1368, 0.0109], ["H", "2i", 0.1496, 0.8489, 0.5606], ["H", "2i", 0.1514, 0.0634, 0.1651], ["H", "2i", 0.2707, 0.2916, 0.4673], ["H", "2i", 0.3111, 0.0085, 0.4883], ["H", "2i", 0.3249, 0.5547, 0.3683], ["H", "2i", 0.3763, 0.6888, 0.8629], ["H", "2i", 0.4134, 0.2507, 0.7381], ["H", "2i", 0.4213, 0.7488, 0.427], ["H", "2i", 0.4436, 0.6662, 0.0366], ["H", "2i", 0.4983, 0.4409, 0.7956], ["O", "2i", 0.0195, 0.4174, 0.7769], ["O", "2i", 0.1871, 0.933, 0.9018], ["O", "2i", 0.1886, 0.5221, 0.0691], ["N", "2i", 0.3316, 0.1155, 0.9167], ["N", "2i", 0.4919, 0.1735, 0.9], ["Cl", "2i", -0.0074, 0.8881, 0.3382], ["Cl", "2i", 0.1909, 0.5121, 0.5798]], "relaxed_in": "r²SCAN+rVV10", "before_relaxation": {"source": "a measured one from the Crystallography Open Database", "space_group": "P-1", "cell": {"a": 7.342, "b": 8.807, "c": 14.861, "alpha": 75.49, "beta": 76.88, "gamma": 70.51}, "sites": [["C", "2i", 0.001, 0.0906, 0.2991], ["C", "2i", 0.007, 0.5793, 0.7514], ["C", "2i", 0.0854, 0.3138, 0.1837], ["C", "2i", 0.086, 0.8057, 0.6357], ["C", "2i", 0.0878, 0.1478, 0.2108], ["C", "2i", 0.0896, 0.6441, 0.6613], ["C", "2i", 0.1844, 0.3769, 0.0911], ["C", "2i", 0.1961, 0.1759, 0.9891], ["C", "2i", 0.2725, 0.2725, 0.0197], ["C", "2i", 0.299, 0.0137, 0.8637], ["C", "2i", 0.353, 0.3001, 0.3932], ["C", "2i", 0.3854, 0.0064, 0.4145], ["C", "2i", 0.3845, 0.4404, 0.3393], ["C", "2i", 0.4201, 0.0011, 0.7696], ["C", "2i", 0.4198, 0.1516, 0.3576], ["C", "2i", 0.4462, 0.6997, 0.7898], ["C", "2i", 0.4469, 0.864, 0.3814], ["C", "2i", 0.4553, 0.2646, 0.9604], ["C", "2i", 0.4579, 0.1384, 0.7118], ["C", "2i", 0.4771, 0.849, 0.7366], ["C", "2i", 0.4877, 0.4396, 0.2466], ["H", "2i", 0.0606, 0.5983, 0.1784], ["H", "2i", 0.0748, 0.1534, 0.0144], ["H", "2i", 0.1422, 0.8469, 0.5741], ["H", "2i", 0.15, 0.0752, 0.1678], ["H", "2i", 0.2853, 0.3005, 0.4557], ["H", "2i", 0.318, 0.0081, 0.4771], ["H", "2i", 0.3375, 0.5389, 0.3637], ["H", "2i", 0.3776, 0.6968, 0.8523], ["H", "2i", 0.4188, 0.2374, 0.7351], ["H", "2i", 0.4255, 0.7666, 0.4211], ["H", "2i", 0.458, 0.6792, 0.0349], ["H", "2i", 0.4888, 0.4621, 0.7909], ["O", "2i", 0.0166, 0.4202, 0.7718], ["O", "2i", 0.1757, 0.9455, 0.8989], ["O", "2i", 0.2006, 0.5183, 0.0718], ["N", "2i", 0.3277, 0.1183, 0.9154], ["N", "2i", 0.4915, 0.1705, 0.8981], ["Cl", "2i", 0.0016, 0.8866, 0.3321], ["Cl", "2i", 0.1934, 0.5173, 0.5796]]}}, "values": {"formation_energy_eV_per_atom": -0.109, "energy_above_hull_meV_per_atom": 315, "cohesive_energy_eV_per_atom": 5.38, "band_gap_eV": 2.3, "gap_is_direct": true, "least_direct_gap_eV": 2.3, "density_g_per_cm3": 1.64, "volume_Å3_per_atom": 10.44, "magnetic_order": "none", "covalent_groups_of_non_metals_per_formula_unit": {"C21H12Cl2N2O3": 1}, "dimensions_of_bonding": 0, "is_polar": false, "nearest_neighbours_Å": {"H–O": 1.0, "C–H": 1.08, "C–O": 1.21, "C–N": 1.32, "C–C": 1.37, "C–Cl": 1.72}, "neighbours": {"C1 and C6": "2 C at 1.38 to 1.40 Å (121 to 122° apart) and 1 Cl at 1.72 to 1.73 Å", "C2 and C7": "1 O at 1.25 to 1.33 Å and 2 C at 1.40 to 1.46 Å", "C3, C9, C14, C15 and C20": "3 C at 1.38 to 1.47 Å", "C4, C5, C11, C12, C13, C16, C17, C19 and C21": "1 H at 1.08 Å and 2 C at 1.37 to 1.41 Å (C–C–C 119 to 122°)", "C8 and C18": "1 H at 1.08 Å, 1 N at 1.32 to 1.36 Å and 1 C at 1.38 to 1.42 Å (N–C–C 106 to 112°)", "C10": "1 O at 1.21 Å, 1 N at 1.43 Å and 1 C at 1.47 Å", "H1": "1 O at 1.00 Å, facing 1 O at 1.59 Å (O–H···O 151°)", "H2, H3, H4, H5, H6, H7, H8, H9, H10, H11 and H12": "1 C at 1.08 Å", "O1": "1 H at 1.00 Å and 1 C at 1.33 Å", "O2 and O3": "1 C at 1.21 to 1.25 Å", "N1": "2 C at 1.36 and 1.43 Å and 1 N at 1.37 Å", "N2": "1 C at 1.32 Å and 1 N at 1.37 Å (C–N–N 105°)", "Cl1 and Cl2": "1 C at 1.72 to 1.73 Å"}, "lowest_mixture_of_other_formulas": [{"formula": "C", "share_of_atoms": 0.512}, {"formula": "NH4Cl", "space_group": "P-43m", "share_of_atoms": 0.3, "formation_energy_eV_per_atom": -0.706, "structure_is_from": "the Materials Project"}, {"formula": "H2O", "space_group": "R-3", "share_of_atoms": 0.15, "formation_energy_eV_per_atom": -1.067, "structure_is_from": "the Materials Project"}, {"formula": "CO2", "space_group": "Pa-3", "share_of_atoms": 0.037, "formation_energy_eV_per_atom": -1.384, "structure_is_from": "the Materials Project"}], "energy_above_that_mixture_meV_per_atom": 315}, "measured": ["Measured at 100 K: a = 7.342 Å, b = 8.807 Å, c = 14.861 Å, α = 75.49°, β = 76.88° and γ = 70.51° (Ishikawa and Motohashi, Acta Crystallographica E, 2014; COD 2240223). The relaxed volume is 3.6% smaller. In the measured cell, the relaxed fractional coordinates put every atom but H within 0.12 Å of its measured place, and every H within 0.30 Å. A measured place of H is often rough, above all where it was found with X-rays, which hardly see H and put it too near the atom that it is bonded to."], "notes_on_the_results": {"notes": ["DFT reaches this structure both by itself and after a learned potential has taken the relaxation's first steps. No distortion of lower symmetry was looked for, except any that an order of spins or orbitals brings, so the crystal may be unstable against one.", "The strongest bonds, judged by their lengths, form separate C₂₁H₁₂O₃N₂Cl₂ groups, and the shortest contact between those is H–H at 2.06 Å. Between atoms other than H it is C–O at 3.13 Å.", "No moments survive from a start with parallel spins.", "The band gap is direct, at the zone-boundary point k = (0.5, 0.5, 0). The valence bands are as high at the zone-boundary point k = (0.5, 0.5, 0.5), to within 0.01 eV. Here k is in the reciprocal axes of the conventional cell."]}, "run_times": {"relaxation_and_ground_state": ["The learned potential PET-MAD, first guess at the structure, which DFT may not use (80 atoms): 59 s on 4 vCPUs (AMD EPYC).", "r²SCAN+rVV10 single point, 2 runs (80 atoms, 12 k-points, spin-polarised): 18 s each on 16 vCPUs (Intel Xeon).", "r²SCAN+rVV10 relaxation, 4 runs (80 atoms): from 19 s (16 k-points, 2 steps) to 35 s (12 k-points, 16 steps) on 16 vCPUs, summing to 1.7 min.", "r²SCAN+rVV10 single point with band energies, 2 runs (80 atoms, 16 k-points): 16 s (bands at 45 k-points) and 39 s (bands at 59 k-points) on 16 vCPUs.", "Together these used 56 vCPU-minutes."]}}